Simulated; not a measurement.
{"formula": "Cu2HgSnTeS3", "space_group": "Cm", "property": "Seebeck coefficient against doping and temperature", "of": {"carriers": "holes"}, "method": {"name": "Boltzmann equation at a constant relaxation time, on HSE06's bands with spin–orbit coupling, as our own script fitted them to its levels and r²SCAN's", "program": "The DFT code and BoltzTraP2 26.3.1", "known_error": "In our tests on five undoped semimetals at 300 K, it had the wrong sign in two, and missed the measured coefficients by 8 to 79 μV/K, while it gave another, Fe₂VAl, a false gap of about 1 eV. In later tests with the DFT code on ScAs and WSi₂, whose bands overlap by over 1 eV, it had the right signs, and missed their small coefficients by up to 7 μV/K. In our tests on 16 doped crystals with gaps under 1 eV in r²SCAN, it missed 66 measured coefficients by 20 μV/K in the median, and nine in ten by under 70."}, "notes": ["BoltzTraP2 interpolated the bands from 425 k-points that symmetry leaves distinct, and misses further points near the edges by about 6 meV.", "The undoped values hang on the gap, and the coefficient above all on the assumption that electrons and holes have the same relaxation time. At 300 and 600 K they hold only for a perfect crystal, since a real one's defects can outnumber so few carriers. At 300 K the coefficient can be tens of μV/K off, since the sums count no state over 18 kT from the Fermi level.", "Each mass is that of one parabolic band with as many holes and the same conductivity or Seebeck coefficient. Those are of the holes alone, and count the undoped crystal's own among them.", "The values without an axis are for grains of all orientations side by side. In so low a symmetry the axes are the conductivity's principal ones, which are found anew at each doping and temperature.", "While one sign of carrier conducts, the coefficient depends on how the relaxation time changes with energy, and not on its length. The second set of values has scattering in proportion to the density of states, which in doped crystals missed measurements by more, nearly always falling short, and sometimes had the wrong sign.", "Doping only moves the Fermi level in the static crystal's bands, which is crude at 10²¹ per cm³. Phonon drag and polarons are left out, and whether the crystal can be so doped or so heated isn't calculated.", "The remaining notes are on the crystal's structure and ground state.", "r²SCAN puts Cu's and Ag's filled d levels too high, so such a compound's gap is typically 0.6 to 1.1 eV too narrow, and can close."], "caution": "Some of these results are doubtful; see the notes after them.", "values": {"net_doping_per_cm3": [1e+18, 1e+19, 1e+20, 1e+21], "seebeck_coefficient_microvolt_per_K": {"300 K": [455, 275, 134, 55], "600 K": [555, 412, 233, 104], "900 K": [-71, 430, 300, 141]}, "seebeck_coefficient_with_scattering_by_density_of_states_microvolt_per_K": {"300 K": [274, 109, 54, 17], "600 K": [-10, 247, 111, 37], "900 K": [-307, -152, 157, 61]}, "seebeck_coefficient_by_axis_microvolt_per_K": {"best conducting": {"300 K": [450, 270, 128, 52], "600 K": [571, 403, 225, 97], "900 K": [66, 446, 291, 132]}, "second": {"300 K": [469, 286, 138, 56], "600 K": [543, 417, 237, 102], "900 K": [-129, 414, 300, 138]}, "third": {"300 K": [450, 280, 158, 68], "600 K": [496, 447, 271, 132], "900 K": [-232, 395, 344, 179]}}, "conductivity_over_relaxation_time_1e18_per_ohm_m_s": {"300 K": [0.051, 0.48, 4.1, 32], "600 K": [0.042, 0.4, 3.7, 31], "900 K": [0.18, 0.37, 3.3, 29]}, "conductivity_over_relaxation_time_by_axis_1e18_per_ohm_m_s": {"best conducting": {"300 K": [0.1, 0.95, 7.9, 57], "600 K": [0.078, 0.75, 6.9, 54], "900 K": [0.23, 0.65, 6.0, 49]}, "second": {"300 K": [0.038, 0.36, 3.3, 27], "600 K": [0.034, 0.32, 3.1, 26], "900 K": [0.18, 0.31, 2.8, 24]}, "third": {"300 K": [0.013, 0.12, 1.1, 13], "600 K": [0.013, 0.12, 1.2, 13], "900 K": [0.13, 0.15, 1.3, 13]}}, "undoped_seebeck_coefficient_microvolt_per_K": {"300 K": -566, "600 K": -300, "900 K": -202}, "undoped_seebeck_coefficient_with_scattering_by_density_of_states_microvolt_per_K": {"300 K": -839, "600 K": -431, "900 K": -278}, "undoped_seebeck_coefficient_by_axis_microvolt_per_K": {"best conducting": {"300 K": -282, "600 K": -165, "900 K": -108}, "second": {"300 K": -683, "600 K": -346, "900 K": -235}, "third": {"300 K": -825, "600 K": -431, "900 K": -292}}, "undoped_conductivity_over_relaxation_time_1e18_per_ohm_m_s": {"300 K": 4.6e-05, "600 K": 0.022, "900 K": 0.23}, "undoped_conductivity_over_relaxation_time_by_axis_1e18_per_ohm_m_s": {"best conducting": {"300 K": 5.3e-05, "600 K": 0.025, "900 K": 0.26}, "second": {"300 K": 5e-05, "600 K": 0.023, "900 K": 0.24}, "third": {"300 K": 3.6e-05, "600 K": 0.018, "900 K": 0.18}}, "undoped_carriers_of_each_sign_per_cm3": {"300 K": 160000000000000.0, "600 K": 8.7e+16, "900 K": 1.1e+18}, "fermi_level_below_the_valence_band_top_eV": {"300 K": [-0.06, 0.01, 0.09, 0.27], "600 K": [-0.2, -0.08, 0.05, 0.25], "900 K": [-0.34, -0.2, -0.01, 0.23]}, "conductivity_mass_in_electron_masses": {"300 K": [0.55, 0.59, 0.69, 0.87], "600 K": [0.71, 0.71, 0.75, 0.91], "900 K": [0.82, 0.82, 0.84, 0.98]}, "seebeck_mass_in_electron_masses": {"300 K": [0.74, 0.83, 1.1, 1.9], "600 K": [1.2, 1.2, 1.4, 1.9], "900 K": [1.5, 1.5, 1.6, 1.9]}, "highest_power_factor_over_relaxation_time_1e10_W_per_m_K2_s": {"300 K": 10, "600 K": 33, "900 K": 57}, "doping_at_that_power_factor_per_cm3": {"300 K": 7e+20, "600 K": 1e+21, "900 K": 1e+21}, "seebeck_coefficient_at_that_power_factor_microvolt_per_K": {"300 K": 64, "600 K": 105, "900 K": 141}, "with_a_coefficient_of_at_least_100_microvolt_per_K": {"highest_power_factor_over_relaxation_time_1e10_W_per_m_K2_s": {"300 K": 8.6}, "doping_at_that_power_factor_per_cm3": {"300 K": 2e+20}, "seebeck_coefficient_at_that_power_factor_microvolt_per_K": {"300 K": 100}}, "gap_of_these_bands_eV": 0.51}, "structure": {"cell": {"a": 8.133, "b": 8.127, "c": 6.918, "beta": 125.11}, "sites": [["Cu", "4b", 0, 0.2234, 0], ["Hg", "2a", 0.4889, 0, 0.4655], ["Sn", "2a", 0.9668, 0, 0.4674], ["Te", "2a", 0.3774, 0, 0.7744], ["S", "2a", 0.8794, 0, 0.7538], ["S", "4b", 0.3453, 0.2612, 0.1969]], "relaxed_in": "r²SCAN", "starting_structure": "a calculated one from the Open Quantum Materials Database"}, "ground_state": {"method": "r²SCAN", "program": "dft", "energy_above_hull_meV_per_atom": 70, "magnetic_order": "none"}, "notes_on_the_results": {"notes": ["The bands are r²SCAN's, corrected by a fit to HSE06's own levels at 70 k-points. Near the edges the fit misses a point that is left out of it by about 14 meV, on average.", "The bands have a gap of 0.51 eV, against a gap of 0.02 eV in r²SCAN with spin–orbit coupling. HSE06 was made self-consistent on a thin k-mesh, which can widen a narrow gap by about 0.05 eV.", "Within 0.3 eV of their top, the valence bands have maxima at a point near k = (0, 0.03, 0) (one valley, in one spin–orbit branch), at a point near k = (0.03, 0, −0.04) (2 valleys, 0.15 eV lower) and at Γ (one valley, 0.26 eV lower). Here k is in the reciprocal axes of the conventional cell. Near the valence band's top the fit misses one of HSE06's own levels by 38 meV, so a valley there may be only the fit's, and the holes' masses and coefficients may be well off. Valleys with a barrier of under 15 meV between them count as one. Where the coupling parts the spins, a valley that is named for a point may lie beside it.", "If the real crystal has a gap, even HSE06 may leave it too narrow or closed, since the structure was relaxed without one, which can move the bonds that set it.", "The undoped crystal's own electrons and holes change the coefficient by 10 μV/K or more up to 10¹⁸ per cm³ at 600 K and up to 10¹⁹ at 900 K, and the second set's often at heavier doping and lower temperature too. Those values, of which some even have their sign reversed, hang on the gap, and on giving electrons and holes the same relaxation time.", "The highest power factor is sought among the dopings of 10¹⁷ to 10²¹ per cm³ that give the coefficient the carriers' own sign, and leave the Fermi level within 0.5 eV of the gap. At 900 K it is still rising at one of those limits. At 300 K its coefficient is under 100 μV/K in size, so the carriers' own conduction of heat would leave a poor thermoelectric."]}, "run_times": {"this_property": ["r²SCAN+SOC single point with band energies, 9 runs (8 atoms, 294 k-points): from 26 s (bands at 8 k-points) to 58 s (bands at 99 k-points) on 16 vCPUs, summing to 6.1 min.", "Gaussian-process model of a hybrid's correction to the bands, 4 runs: 2 to 3 s each on 4 vCPUs (AMD EPYC), summing to 10 s.", "HSE06+SOC single point with band energies, 3 runs (8 atoms, 16 k-points, light settings): from 2.2 min to 2.3 min (both of those: bands at 19 k-points) on 16 vCPUs (AMD EPYC), summing to 6.8 min.", "BoltzTraP2, band interpolation and Boltzmann transport (8 atoms, 10 bands, 425 irreducible k-points): 19 s on 4 vCPUs (AMD EPYC).", "BoltzTraP2, band interpolation and search for valleys (8 atoms, 10 bands, 425 irreducible k-points): 17 s on 4 vCPUs (AMD EPYC).", "Together these used 3.5 vCPU-hours."]}}